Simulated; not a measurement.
{"formula": "K2FeF5·H2O", "space_group": "C2/c", "property": "band gap", "method": {"name": "HSE06, without phonons or spin–orbit coupling", "program": "dft", "known_error": "In our tests on 44 magnetic insulators of 3d metals, HSE06 missed the measured gap, mostly an edge of absorption, by 0.7 eV on average, and was usually too wide."}, "notes": ["Excitations within a partly filled d shell can absorb light far below this gap.", "Coordinates of k are in the reciprocal axes of the conventional cell.", "The remaining notes are on the crystal's structure and ground state.", "r²SCAN+U can choose the wrong magnetic order, or give one to a crystal that really has none."], "structure": {"cell": {"a": 9.714, "b": 7.879, "c": 7.868, "beta": 97.92}, "sites": [["K", "8f", 0.2027, 0.004, 0.0381], ["Fe", "4e", 0, 0.2958, 0.25], ["O", "4e", 0, 0.5581, 0.25], ["H", "8f", 0.0293, 0.3729, 0.6564], ["F", "4e", 0, 0.0512, 0.25], ["F", "8f", 0.0793, 0.2959, 0.4911], ["F", "8f", 0.1843, 0.3063, 0.1871]], "relaxed_in": "r²SCAN+U (U = 2.5 eV on Fe)", "starting_structure": "a calculated one from the Materials Project"}, "values": {"band_gap_eV": 5.13, "gap_type": "direct", "valence_top_at": "zone-boundary point k = (0, 0, 0.5)", "conduction_bottom_at": "zone-boundary point k = (0, 0, 0.5)", "least_direct_gap_eV": 5.13, "sizes_of_the_largest_moments_within_atomic_spheres_μB": {"Fe": 4.1, "F": 0.11}}, "ground_state": {"method": "r²SCAN+U", "program": "dft", "energy_above_hull_meV_per_atom": 2, "band_gap_eV": 3.81, "magnetic_order": "antiferromagnetic"}, "notes_on_the_results": {"notes": ["The conduction bands are as low at the zone-boundary point k = (0.5, 0.5, −0.5), to within 0.01 eV."]}, "run_times": {"this_property": ["HSE06 single point with band energies (22 atoms, 18 k-points, bands at 5 k-points, spin-polarised): 82 s on 16 vCPUs (AMD EPYC)."]}}